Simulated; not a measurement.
{"formula": "SrRhIrGa2", "space_group": "I-4m2", "property": "electric field gradients and quadrupole couplings", "method": {"name": "r²SCAN", "program": "dft", "known_error": "These runs use's own PAW data, which differ from the ground state's."}, "notes": ["The gradients are for atoms at rest. Vzz is the tensor's principal value of largest size. A coupling is the size of eQVzz/h, for the isotope's tabulated quadrupole moment Q (Stone, IAEA, INDC(NDS)-0833, 2021).", "Spin–orbit coupling is left out, which can move the gradients at and beside Ir. In our tests it moved some heavy elements' by next to nothing, and Bi's in Bi₂Se₃ by over half."], "caution": "Some of these results are doubtful; see the notes after them.", "structure": {"cell": {"a": 4.354, "c": 10.125}, "sites": [["Sr", "2a", 0, 0, 0], ["Rh", "2c", 0, 0.5, 0.25], ["Ir", "2d", 0, 0.5, 0.75], ["Ga", "4e", 0, 0, 0.3636]], "relaxed_in": "r²SCAN", "starting_structure": "a calculated one from the Alexandria database"}, "values": {"sites": {"Sr": {"Vzz_1e21_V_per_m2": -8.58, "asymmetry": 0.0, "isotope": "87Sr", "quadrupole_coupling_size_MHz": 63.2, "highest_NQR_line_MHz": 10.5}, "Rh": {"Vzz_1e21_V_per_m2": 6.96, "asymmetry": 0.0}, "Ir": {"Vzz_1e21_V_per_m2": 24.5, "asymmetry": 0.0, "Vzz_axis": "along c", "isotope": "191Ir", "quadrupole_coupling_size_MHz": 484, "highest_NQR_line_MHz": 242}, "Ga": {"Vzz_1e21_V_per_m2": -3.27, "asymmetry": 0.88, "isotope": "69Ga", "quadrupole_coupling_size_MHz": 13.5, "highest_NQR_line_MHz": 7.58}}}, "ground_state": {"method": "r²SCAN", "program": "dft", "energy_above_hull_meV_per_atom": 13, "magnetic_order": "none"}, "notes_on_the_results": {"notes": ["By Löwdin's projections in the DFT code, Ir's d orbitals hold 8.14 electrons, and dxy + dx²−y² − (dxz + dyz)/2 − dz² is −0.19, with z along the axis of Vzz. These counts move charge from anions to cations, so they compare only between sites with like neighbours, and to about 0.03 electron. A positive imbalance makes Vzz more positive, but uneven p orbitals, which aren't counted, often outweigh it.", "The gradient at Ir is less sure than the known error says.", "At Sr, Rh and Ga, a coarser mesh of k-points may change the gradient by up to a quarter, or by 0.04 × 10²¹ V/m² where it is small.", "Where the asymmetry is near 1, Vzz's sign and axis say little."]}, "run_times": {"this_property": ["r²SCAN single point with electric field gradients (5 atoms, 4,096 k-points): 54 s on 4 vCPUs (Intel Xeon).", "r²SCAN single point with electric field gradients on a coarser k-mesh as a check (5 atoms, 2,025 k-points): 23 s on 4 vCPUs (Intel Xeon).", "r²SCAN single point (5 atoms, 972 k-points): 15 s on 4 vCPUs (AMD EPYC).", "Together these used 6.1 vCPU-minutes."]}}